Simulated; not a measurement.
{"formula": "Rb2O", "space_group": "Fm-3m", "property": "relaxed structure and ground state", "method": {"name": "BLYP", "program": "dft", "in_general": "The crystal is relaxed with density functional theory in a plane-wave PAW code, using BLYP, a GGA functional, with spin. DFT starts from a learned potential's guess (PET-MAD or PET-OMat) where that lies near the starting structure, and from the starting structure too where the guess goes far. A few collinear magnetic orders are tried wherever a moment survives, and the relaxation keeps the starting symmetry unless such an order lowers it. All this is at 0 K, for perfectly ordered crystals, without zero-point energy, spin–orbit coupling, a Hubbard U or long-range dispersion forces."}, "structure": {"cell": {"a": 6.99}, "sites": [["Rb", "8c", 0.25, 0.25, 0.25], ["O", "4a", 0, 0, 0]], "relaxed_in": "BLYP", "starting_structure": "a measured one from the Crystallography Open Database", "before_relaxation": {"space_group": "Fm-3m", "cell": {"a": 6.74}, "sites": [["Rb", "8c", 0.25, 0.25, 0.25], ["O", "4a", 0, 0, 0]]}}, "values": {"volume_Å3_per_atom": 28.47, "density_g_per_cm3": 3.63, "formation_energy_eV_per_atom": -0.991, "band_gap_eV": 1.25, "least_direct_gap_eV": 1.75, "magnetic_order": "none"}, "measured": ["Measured at an unlisted temperature: a = 6.740 Å (Wyckoff, Crystal Structures, volume 1, 1963; COD 9009067). The relaxed volume is 11.6% larger."], "notes_on_the_results": {"notes": ["Relaxed Rb₂O: space group Fm-3m, 3 atoms in the primitive cell, 28.47 Å³ per atom, 3.63 g/cm³", "Neighbours: Rb has 4 O at 3.03 Å [RbO₄ tetrahedron]. O has 8 Rb at 3.03 Å [ORb₈ cube]. The shortest Rb–Rb distance is 3.50 Å.", "Formation energy: −0.991 eV per atom, from bcc Rb (space group Im-3m) and O₂ molecules.", "Magnetism: no moments survive from a start with parallel spins.", "Band gap (BLYP): 1.25 eV, indirect, from X to Γ. The least direct gap is 1.75 eV, at Γ."]}, "run_times": {"this_calculation": ["BLYP single point, 2 runs (3 atoms): 3 s (5×5×5 k-mesh, spin-polarised) and 3 s (432 k-points) on 4 vCPUs (AMD EPYC).", "BLYP relaxation (3 atoms, 5×5×5 k-mesh, 5 steps): 3 s on 4 vCPUs (AMD EPYC).", "BLYP single point with band energies, 2 runs (3 atoms, 5×5×5 k-mesh): 3 s (bands at 11 k-points) and 5 s (bands at 47 k-points) on 4 vCPUs.", "Together these used 68 vCPU-seconds."]}}